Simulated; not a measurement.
{"formula": "Ba2ZnMoO6", "space_group": "Fm-3m", "property": "quasiparticle band gap", "method": {"name": "G₀W₀ from r²SCAN with the DFT code's correction for the incomplete basis and the self-energy's off-diagonal terms, without phonons or spin–orbit coupling, but for the values that name the coupling", "program": "The DFT code, with the basis correction and the off-diagonal terms from", "known_error": "In our tests on 8 compounds of Zn, G₀W₀ from r²SCAN with the basis correction and the self-energy's diagonal alone missed 4 measured band gaps by 0.3 eV on average (by 11% in the median) and by 0.6 at worst, and was too wide in 3 and too narrow in 1. It lay from 0.13 eV below to 1.20 eV above the 4 measured optical gaps, which excitons can lower, and differed from them by 18% in the median. Spin–orbit coupling was included in those tests. This record also has the off-diagonal terms, which usually narrow the gaps of Zn's oxides. With them and with spin–orbit coupling, in 3 compounds of Zn, G₀W₀ from r²SCAN missed 3 measured band gaps by 0.2 eV on average (by 9% in the median) and by 0.3 at worst, and was too wide in 2 and too narrow in 1."}, "notes": ["For the gap with spin–orbit coupling, each band edge is moved as the coupling moves it in r²SCAN.", "Excitons absorb light below this gap: by some tens of meV in a covalent semiconductor, by up to several tenths of an eV in an oxide, and by 1 to 4 eV where molecular ions or separate groups, such as NO₂⁻ or VO₄³⁻, hold them.", "Coordinates of k are in the reciprocal axes of the conventional cell."], "caution": "Some of these results are doubtful; see the notes after them.", "values": {"band_gap_eV": 3.73, "gap_type": "indirect, but nearly direct", "valence_top_at": "Γ", "conduction_bottom_at": "X", "least_direct_gap_eV": 3.78, "least_direct_gap_at": "X", "numerical_error_eV": 0.25, "quasiparticle_weight_at_valence_top": 0.73, "quasiparticle_weight_at_conduction_bottom": 0.78, "gap_between_the_same_states_in_r²SCAN_eV": 2.66, "gap_between_the_same_states_with_bare_exchange_eV": 12.7, "band_gap_with_spin_orbit_eV": 3.72, "least_direct_gap_with_spin_orbit_eV": 3.78}, "structure": {"cell": {"a": 8.111}, "sites": [["Ba", "8c", 0.25, 0.25, 0.25], ["Zn", "4a", 0, 0, 0], ["Mo", "4b", 0.5, 0.5, 0.5], ["O", "24e", 0.2626, 0, 0]], "relaxed_in": "r²SCAN", "starting_structure": "a calculated one from the Materials Cloud three-dimensional crystals database, as copied in the data set Massive Atomic Diversity"}, "ground_state": {"method": "r²SCAN", "program": "dft", "energy_above_hull_meV_per_atom": 0, "band_gap_eV": 2.58, "magnetic_order": "none"}, "notes_on_the_results": {"notes": ["Other k-points, in another valley or along a flat band, lie so near an edge in energy that whether the gap is direct is too close to tell. Taken at face value, the valence band is 0.01 eV lower at a point near k = (0.71, 0, 0) than at Γ.", "In r²SCAN the valence-band top lies elsewhere, at a point near k = (0.45, 0.45, 0.04). G₀W₀ puts the band there 0.16 eV below its own top.", "On 64 k-points, with the screening and the empty bands cut off at 100 eV, G₀W₀'s gap is an unconverged 3.70 eV between the two states that form the edges with the basis correction, but before the bands mix. Extrapolating the mesh, from 16 and 64 points, changes that by 0.00 eV. The DFT code's own correction for the incomplete basis, taken from two further runs on that finer mesh, one without it and one with it and with the program's own choice of bands and screening cutoff, changes it by +0.01 eV. The self-energy's off-diagonal terms, which let the bands mix, are from one more run on that mesh, and change the gap by +0.01 eV. The numerical error is about ±0.25 eV, mostly from the basis. The basis's share of that error isn't measured for this crystal, but is taken as 40% of the correction, and at least 0.25 eV. That of the mixing isn't estimated, and is left out.", "Where r²SCAN mixes Zn's filled 3d levels into the valence top, the off-diagonal terms can undo part of that and raise the top, though no second code has checked by how much.", "The weights Z, the gaps between the same states and any remark on the bands' order are for the states before they mix.", "The compact d levels of Zn converge very slowly with the basis in GW, so where they form a band edge, the gap rests on the DFT code's correction for that basis, and may be off by a few tenths of an eV. Its accuracy isn't established for Zn, where the error may be larger.", "Spin–orbit coupling changes r²SCAN's gap by under 0.02 eV.", "The quasiparticle equation is linearised, but for the off-diagonal terms' effect, which is the difference between its roots with and without them. The weights Z are from the runs without the basis correction.", "The DFT code gives the quasiparticle levels and their correction for the basis, and our own scripts extrapolate them in k-points and interpolate them onto a denser mesh of k-points."]}, "run_times": {"this_property": ["G₀W₀@r²SCAN quasiparticle energies with their ground state, 2 runs (10 atoms, 344 bands, 100 eV screening cutoff): 9 s (16 k-points) and 25 s (4×4×4 k-mesh) on 4 vCPUs (AMD EPYC).", "r²SCAN single point with band energies, 2 runs (10 atoms, 4×4×4 k-mesh): 5 s (bands at 1 k-point) and 6 s (bands at 4 k-points) on 4 vCPUs (AMD EPYC).", "G₀W₀@r²SCAN quasiparticle energies without the basis correction, with their ground state (10 atoms, 4×4×4 k-mesh, 344 bands, 100 eV screening cutoff): 75 s on 4 vCPUs (Intel Xeon).", "G₀W₀@r²SCAN quasiparticle energies with the basis correction, with their ground state (10 atoms, 4×4×4 k-mesh, 236 bands, 100 eV screening cutoff): 82 s on 4 vCPUs (Intel Xeon).", "G₀W₀@r²SCAN quasiparticle energies with the basis correction and off-diagonal terms, with their ground state (10 atoms, 4×4×4 k-mesh, 236 bands, 100 eV screening cutoff): 52 s on 4 vCPUs (Intel Xeon).", "r²SCAN+SOC single point with band energies (10 atoms, 4×4×4 k-mesh, with a search for the band edges over many further k-points): 6 s on 16 vCPUs (AMD EPYC).", "Together these used 19 vCPU-minutes."]}}